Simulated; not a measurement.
{"formula": "CoNi4Ga5", "space_group": "P4/mmm", "property": "magnetic moments under pressure", "method": {"name": "r²SCAN, from cells of slightly less and more volume with the shape and atoms relaxed, at 0 K", "program": "dft", "known_error": "In our tests of r²SCAN on three strongly magnetic metals, the net moment's fall with pressure was within 12% of the measured one in two of them, but three times too small in YFe₂, and in 29 crystals whose d ln m/d ln V was 1 or more, another meta-GGA found no magnetic order in half, and typically differed by a factor of two in the rest."}, "notes": ["The remaining notes are on the crystal's structure and ground state.", "r²SCAN puts the magnetic metals Cr, Fe and Co too low in energy beside many of their compounds, so one that has been made can seem unstable, most of all where that element is among its competing phases.", "r²SCAN can give a metal moments that are too large, or that the real one lacks, and can choose the wrong order."], "structure": {"cell": {"a": 2.888, "c": 14.245}, "sites": [["Co", "1a", 0, 0, 0], ["Ni", "2g", 0, 0, 0.1992], ["Ni", "2g", 0, 0, 0.3987], ["Ga", "1d", 0.5, 0.5, 0.5], ["Ga", "2h", 0.5, 0.5, 0.0979], ["Ga", "2h", 0.5, 0.5, 0.2994]], "relaxed_in": "r²SCAN", "starting_structure": "a calculated one from the Alexandria database"}, "values": {"log_moment_slope_with_log_volume": 2.02, "hydrostatic_bulk_modulus_GPa": 177}, "ground_state": {"method": "r²SCAN", "program": "dft", "energy_above_hull_meV_per_atom": 49, "magnetic_order": "ferromagnetic"}, "notes_on_the_results": {"notes": ["With 2% less and more volume (steps of 0.02 in ln V), and the shape and atoms relaxed, in the same magnetic order, the pressure changes by +3.71 and −3.36 GPa, which is a bulk modulus of 177 GPa. Each 1% of volume changes a by 0.34% and c by 0.32%.", "The integral of the spin density's size, which is 0.12 μB per atom, changes by −3.87% when squeezed and by +4.22% when stretched, so d ln m/d ln V is 2.02. The net moment changes by −0.033 and +0.038 μB per formula unit."]}, "run_times": {"this_property": ["r²SCAN relaxation in a fixed cell, 7 runs (10 atoms, 864 k-points, spin-polarised): from 12 s (2 steps) to 22 s (3 steps) on 16 vCPUs (AMD EPYC), summing to 1.9 min."]}}